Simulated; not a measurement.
{"formula": "LiAg2AsO4", "space_group": "I-4", "property": "band gap", "method": {"name": "HSE06, without phonons or spin–orbit coupling, but for the values that name the coupling", "program": "dft", "known_error": "In our tests on 80 compounds of Cu or Ag, HSE06 missed the measured gap by 0.35 eV on average, and was usually too narrow."}, "notes": ["HSE06's band edges were sought on its k-mesh, at points where the ground state's bands lie at or near their edges, and where its own levels pointed to a narrower gap. So a place that symmetry doesn't fix is usually taken from those bands, and is only rough.", "Coordinates of k are in the reciprocal axes of the conventional cell."], "structure": {"cell": {"a": 5.019, "c": 8.374}, "sites": [["Li", "2a", 0, 0, 0], ["Ag", "2b", 0, 0, 0.5], ["Ag", "2c", 0, 0.5, 0.25], ["As", "2d", 0, 0.5, 0.75], ["O", "8g", 0.1562, 0.2717, 0.8665]], "relaxed_in": "r²SCAN", "starting_structure": "a calculated one from the Alexandria database"}, "values": {"band_gap_eV": 2.33, "gap_type": "indirect", "valence_top_at": "near k = (0.51, 0.04, 0)", "conduction_bottom_at": "Γ", "least_direct_gap_eV": 2.65, "least_direct_gap_at": "Γ", "band_gap_with_spin_orbit_eV": 2.29}, "ground_state": {"method": "r²SCAN", "program": "dft", "energy_above_hull_meV_per_atom": 16, "band_gap_eV": 1.11, "magnetic_order": "none"}, "notes_on_the_results": {"notes": ["The gap with spin–orbit coupling is HSE06's, less the 0.04 eV that the coupling takes from the gap in r²SCAN on this structure."]}, "run_times": {"this_property": ["HSE06 single point with band energies (8 atoms, 128 k-points, bands at 1 k-point): 13 s on 16 vCPUs (Intel Xeon).", "r²SCAN+SOC single point with band energies (8 atoms, 5×5×5 k-mesh, with a search for the band edges over many further k-points): 14 s on 16 vCPUs (Intel Xeon).", "Together these used 7.2 vCPU-minutes.", "Of these, the runs added for a study of the band edges with spin–orbit coupling (methods run: r²SCAN+SOC) used 3.7 vCPU-minutes.", "A calculation may also rest on runs that weren't added for it."]}}